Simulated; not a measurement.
{"formula": "LiZn(SO4)F", "space_group": "Pnma", "property": "surface energy and band edges", "of": {"face": "(1 0 1)", "terminations": ["O (out of SOF), with 2 O at 0.72 Å, ZnO at 1.04 Å, S2O (out of S2O2) at 1.41 Å and ZnO at 1.76 Å beneath it as cut", "O (out of S2O2), with SF (out of SOF) at 1.39 Å and O at 1.70 Å beneath it as cut"]}, "method": {"name": "r²SCAN on a slab, with HSE06 for the band edges that are marked so", "program": "dft", "known_error": "In our tests on ten faces, ionisation energies were on average 0.4 eV off in HSE06 and 0.8 in r²SCAN, and up to 1.1 and 1.7 too low (MgO), and seven faces' affinities 0.3 and 0.4 eV off on average, and up to 0.9 and 1.2; the surface energy is untested."}, "notes": ["The band edges are the crystal's own, and leave out the face's states in the gap, which either side may hold.", "The cut isn't flat, but goes round some atoms.", "The slab's two sides differ, so its energy and stress are their means, and any pair of numbers is in the order of the terminations.", "The slab is bare and stoichiometric. A learned potential (PET-OMat) chose its cut and starting positions, from which r²SCAN relaxed it, with its middle held. A reconstruction may have been missed.", "The remaining notes are on the crystal's structure and ground state.", "The gap in r²SCAN is typically 20 to 30% too narrow, by our tests."], "values": {"mean_surface_energy_J_per_m2": 0.57, "ionisation_energy_eV": [8.78, 8.73], "electron_affinity_eV": [3.49, 3.45], "ionisation_energy_hse06_eV": [9.73, 9.69], "electron_affinity_hse06_eV": [3.03, 2.99], "filled_surface_states_above_valence_top_eV": 0.86, "empty_surface_states_below_conduction_bottom_eV": 0.32, "mean_tensile_surface_stress_averaged_over_directions_N_per_m": 1.1, "outer_atoms_move_out_from_slab_middle_A": [{"O": 0.02}, {"O": 0.05}]}, "structure": {"cell": {"a": 7.374, "b": 6.298, "c": 7.459}, "sites": [["Li", "4a", 0, 0, 0], ["Zn", "4c", 0.1378, 0.25, 0.2926], ["S", "4c", 0.3663, 0.25, 0.8556], ["O", "4c", 0.0326, 0.25, 0.5367], ["O", "4c", 0.2029, 0.25, 0.9696], ["O", "8d", 0.1348, 0.5618, 0.2355], ["F", "4c", 0.3984, 0.25, 0.3612]], "relaxed_in": "r²SCAN", "starting_structure": "a calculated one from the Materials Project", "slab": {"atoms": 96, "thickness_A": 15.7, "surface_cell": {"a": 6.3, "b": 10.49, "gamma": 90.0}}}, "ground_state": {"method": "r²SCAN", "program": "dft", "energy_above_hull_meV_per_atom": 0, "magnetic_order": "none"}, "notes_on_the_results": {"notes": ["The cut breaks 6.1 Li–O (2.06 to 2.18 Å), 3.0 Zn–F (1.99 to 2.11 Å) and 3.0 Zn–O (1.98 Å) bonds per nm², besides 3.0 Zn–O (2.46 Å) contacts, for the two new faces together.", "Another cut of this face gives 0.68 J/m²."]}, "run_times": {"this_property": ["The learned potential PET-OMat, first guess at the structure, which DFT may not use (32 atoms): 11 s on 4 vCPUs (Intel Xeon).", "The learned potential PET-OMat, screening and relaxations of candidate slabs, 3 runs (at most 128 atoms): from 4.4 min (1 face) to 22 min (12 faces) on 16 vCPUs (AMD EPYC), summing to 32 min.", "r²SCAN relaxation in a fixed cell, 8 runs (cell with vacuum): from 17 s (64 atoms, 9 k-points, 7 steps) to 44 s (96 atoms, 6 k-points, 7 steps) on 16 vCPUs, summing to 4.8 min.", "r²SCAN single point, 11 runs (cell with vacuum): from 14 s (64 atoms, 12 k-points) to 76 s (96 atoms, 8 k-points) on 16 vCPUs, summing to 5.0 min.", "r²SCAN single point, 5 runs: from 15 s (32 atoms, 48 k-points) to 31 s (64 atoms, 4 k-points, cell with vacuum) on 4 vCPUs, summing to 1.8 min.", "r²SCAN single point with band energies, 4 runs (96 atoms, cell with vacuum): from 70 s (12 k-points, bands at 16 k-points) to 2.2 min (8 k-points, bands at 14 k-points) on 16 vCPUs, summing to 6.0 min.", "r²SCAN single point with band energies, 2 runs (32 atoms, bands at 1 k-point): 12 s (36 k-points) and 16 s (3×3×3 k-mesh) on 4 vCPUs.", "HSE06 single point with band energies (32 atoms, 3×3×3 k-mesh, bands at 1 k-point): 21 s on 16 vCPUs (AMD EPYC).", "HSE06 single point, 4 runs (64 atoms, 4 k-points, cell with vacuum): 43 to 59 s each on 16 vCPUs, summing to 3.4 min.", "Together these used 14 vCPU-hours.", "These runs were for 4 cuts of its faces together."]}}